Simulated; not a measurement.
{"formula": "Y2TiIr3Si4", "space_group": "P-4m2", "property": "Mössbauer parameters", "of": {"nucleus": "193Ir"}, "method": {"name": "r²SCAN", "program": "dft", "known_error": "These runs use's own PAW data, which differ from the ground state's."}, "notes": ["Spin–orbit coupling is left out, which can move the gradients at and beside Ir. In our tests it moved some heavy elements' by next to nothing, and Bi's in Bi₂Se₃ by over half."], "values": {"sites": {"Ir1": {"isomer_shift_mm_per_s": 0.35, "quadrupole_splitting_mm_per_s": 2.09, "Vzz_1e21_V_per_m2": 13.5, "asymmetry": 0, "Vzz_axis": "along c"}, "Ir2": {"isomer_shift_mm_per_s": 1.4, "quadrupole_splitting_mm_per_s": -1.32, "Vzz_1e21_V_per_m2": -8.46, "asymmetry": 0.27, "Vzz_axis": "along c (towards a neighbouring Si)"}}, "mean_isomer_shift_mm_per_s": 1.05}, "structure": {"cell": {"a": 4.044, "c": 10.432}, "sites": [["Y", "2g", 0, 0.5, 0.2549], ["Ti", "1a", 0, 0, 0], ["Ir", "1b", 0.5, 0.5, 0], ["Ir", "2g", 0, 0.5, 0.6236], ["Si", "1c", 0.5, 0.5, 0.5], ["Si", "1d", 0, 0, 0.5], ["Si", "2g", 0, 0.5, 0.8535]], "relaxed_in": "r²SCAN", "starting_structure": "a calculated one from the Alexandria database"}, "ground_state": {"method": "r²SCAN", "program": "dft", "energy_above_hull_meV_per_atom": 69, "magnetic_order": "none"}, "notes_on_the_results": {"notes": ["The parameters are for atoms at rest. Velocities are for the γ ray of 73 keV. The splitting has the sign of eQVzz, for the ground level's tabulated quadrupole moment Q of +751 mb (Stone, IAEA, INDC(NDS)-0833, 2021). A site's number counts its element's sites in the structure's order.", "By Löwdin's projections in the DFT code, Ir1's d orbitals hold 8.03 electrons, and dxy + dx²−y² − (dxz + dyz)/2 − dz² is +0.04, with z along the axis of Vzz; Ir2's d orbitals hold 8.18 electrons, and dxy + dx²−y² − (dxz + dyz)/2 − dz² is +0.01, with z along the axis of Vzz. These counts move charge from anions to cations, so they compare only between sites with like neighbours, and to about 0.03 electron. A positive imbalance makes Vzz more positive, but uneven p orbitals, which aren't counted, often outweigh it.", "The isomer shift is against Ir metal, from the density at the nucleus by a straight line that is fitted to the measured shifts of 7 sites. So few sites make the known error itself unsure, and five of them are complex ions, which we calculated in salts of our own choice."]}, "run_times": {"this_property": ["r²SCAN single point with electric field gradients (10 atoms, 2,312 k-points): 2.5 min on 4 vCPUs (Intel Xeon).", "r²SCAN single point with electric field gradients on a coarser k-mesh as a check (10 atoms, 1,152 k-points): 35 s on 4 vCPUs (Intel Xeon).", "r²SCAN single point (10 atoms, 576 k-points): 39 s on 4 vCPUs (AMD EPYC).", "Together these used 15 vCPU-minutes."]}}